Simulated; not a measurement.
{"formula": "KRhTe2", "space_group": "P-3m1", "property": "refractive index and optical absorption", "method": {"name": "r²SCAN+rVV10 by independent particles, moved to HSE06's gap, without excitons, local fields, phonons or spin–orbit coupling", "program": "dft", "known_error": "In our tests on 54 crystals with direct gaps over 1.2 eV, it missed the refractive index measured below the gap by 3% on average, while Abbe numbers were about a quarter too high, and absorption near the edge was often only half the measured."}, "notes": ["If p, d or f levels of Te form a band edge, spin–orbit coupling mixes them, which can brighten a weak or forbidden transition, though not one that parity forbids.", "The onsets share the error of HSE06's gap. In our tests on 13 compounds of Ru, Rh or Os without moments, to which it gave under 2.3 eV, HSE06's gap was always wider than the measured one, by 0.35 eV on average.", "Coordinates of k are in the reciprocal axes of the conventional cell.", "The remaining notes are on the crystal's structure and ground state.", "Without spin–orbit coupling, a narrow gap in r²SCAN+rVV10 of a compound of Sb, Te, Hg or Tl can be too wide as well as too narrow.", "With spin–orbit coupling a gap in r²SCAN+rVV10 is usually too narrow, so it needn't be nearer the real one than the gap without."], "caution": "Some of these results are doubtful; see the notes after them.", "structure": {"cell": {"a": 4.078, "c": 7.705}, "sites": [["K", "1a", 0, 0, 0], ["Rh", "1b", 0, 0, 0.5], ["Te", "2d", "1/3", "2/3", 0.3309]], "relaxed_in": "r²SCAN+rVV10", "starting_structure": "a calculated one from the Alexandria database"}, "values": {"refractive_index_at_long_wavelengths": 3.47, "electronic_permittivity": 12.0, "refractive_index_at_589_nm": 4.33, "refractive_index_at_589_nm_by_polarisation": {"across c": 4.92, "along c": 2.91}, "birefringence_at_long_wavelengths": 0.82, "birefringence_at_589_nm": 2.007, "abbe_number": null, "onset_of_direct_absorption_at_1_per_μm_eV": 1.55, "onset_above_band_gap_eV": 0.58, "onset_of_direct_absorption_at_10_per_μm_eV": 1.73, "direct_absorption_at_589_nm_per_μm": 61, "efficiency_of_an_ideal_solar_cell_0.5_μm_thick_by_direct_absorption_percent": 16.5}, "ground_state": {"method": "r²SCAN+rVV10", "program": "dft", "energy_above_hull_meV_per_atom": 5, "magnetic_order": "none"}, "notes_on_the_results": {"notes": ["Every transition is moved up by 0.44 eV, which makes the least direct gap 1.55 eV, as in HSE06. The band gap in HSE06 is 0.97 eV, and without phonons nothing is absorbed between the two.", "The transition across r²SCAN+rVV10's least direct gap, at a point near k = (0.23, 0, 0.27), is weak: its Kane energy 2|p|²/m is 0.89 eV, as a mean over polarisations (0.67 across c and 1.3 along c). The first transition at that point whose mean Kane energy is 1 eV or more lies 0.45 eV higher.", "The polarisations' onsets lie close together: their spread, from where one reaches 1 per μm to where all do, is 0.01 eV.", "Up to 9 eV, the mean ε₂, smoothed by 0.1 eV, has peaks of 23 at 2.1 eV, 6.9 at 5.0 eV, 8.0 at 5.9 eV and 5.4 at 8.1 eV.", "Light of 589 nm lies above the direct gap, so the index there is the real part of a complex one, which we haven't tested and which can change fast with the wavelength. The mean index doesn't rise from 656 nm to 486, where it is 5.11 and 3.01, so it has no Abbe number.", "Sunlight (AM1.5G) offers 49.9 mA/cm² above the band gap of 0.97 eV, of which a film 500 nm thick on a mirror, with no reflection at its front, absorbs 27.0 by direct transitions. With only the radiative loss of a perfect absorber with that gap, a film's efficiency would be 16.5%. With so indirect a gap a real film also absorbs with a phonon's help, as silicon does, and could be far more efficient.", "Spin–orbit coupling, which is left out, narrows the least direct gap by 0.19 eV, and may move the onsets by as much. A solar cell's efficiency could be far from this one."]}, "run_times": {"this_property": ["HSE06 single point with band energies (4 atoms, 196 k-points, bands at 6 k-points): 22 s on 16 vCPUs (Intel Xeon).", "HSE06 single point (4 atoms, 196 k-points): 17 s on 16 vCPUs (Intel Xeon).", "r²SCAN+rVV10 single point with independent-particle optics (4 atoms, 375 k-points, 55 bands, k·p interpolation between the k-points): 20 s on 4 vCPUs (Intel Xeon).", "r²SCAN+rVV10 single point with independent-particle optics (4 atoms, 375 k-points, 1 k-point for the optics, 12 empty bands): 15 s on 4 vCPUs (Intel Xeon).", "Together these used 13 vCPU-minutes."]}}